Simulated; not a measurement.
{"formula": "Zr3NiIr2ZnGa2", "space_group": "Amm2", "property": "optical response and colour of a metal", "method": {"name": "r²SCAN", "program": "dft", "known_error": "In our tests on 21 metals, its reflectance near 633 nm missed the measured one by 4 percentage points in the median, but by 19 to 28 in copper, TiN and AuAl₂, and in an earlier test by 38 in VN."}, "notes": ["The spectrum is that of independent particles, without local fields or spin–orbit coupling. The free electrons' damping isn't calculated, but taken as 0.1 eV. The transitions between bands are smeared by 0.1 eV, and their lifetimes, which would smooth peaks and dips, are left out.", "A reflectance is a flat surface's at normal incidence, and the colour is that of its mirror reflection in daylight. They and ε are means over polarisations. The film is free-standing and has that mean ε, and the sunlight is AM1.5G. The sphere is far smaller than the wavelength, and a value for a range is a mean over photon energy.", "The lowest plasmon is taken as the first energy at which ε₁ rises through zero with an ε₂ under 2, or under 5 if that zero is sharp. The strongest peak of energy loss can lie far higher. Over 8 eV ε₁ often grazes zero, so the plasmon can be many eV wide, and another zero could have counted. Its energy hasn't been tested against measurement."], "structure": {"cell": {"a": 3.355, "b": 12.391, "c": 7.18}, "sites": [["Zr", "2a", 0, 0, 0], ["Zr", "4d", 0, 0.1973, 0.3978], ["Ni", "2a", 0, 0, 0.6027], ["Ir", "4e", 0.5, 0.1683, 0.0966], ["Zn", "2b", 0.5, 0, 0.3413], ["Ga", "4e", 0.5, 0.1267, 0.7252]], "relaxed_in": "r²SCAN", "starting_structure": "a calculated one from the Open Quantum Materials Database"}, "values": {"unscreened_plasma_energy_of_free_electrons_eV": 3.32, "least_unscreened_plasma_energy_over_polarisations_eV": 2.02, "polarisation_of_plasmon_and_onset": "along a", "lowest_plasmon_eV": 16.18, "interband_onset_eV": null, "reflectance_percent": {"450 nm": 55, "550 nm": 52, "633 nm": 54, "650 nm": 54}, "permittivity_at_633_nm": {"ε1": 5.5, "ε2": 25}, "interband_ε2": {"0.5 eV": 98, "0.75 eV": 39, "1 eV": 23, "1.25 eV": 23, "1.5 eV": 27, "2 eV": 24, "3 eV": 16, "5 eV": 12}, "colour_CIELAB": {"L*": 78, "a*": 1, "b*": -1, "C*": 1}, "sunlight_absorbed_by_an_opaque_piece_percent": 43, "daylight_through_a_10_nm_film_percent": 19, "width_of_hyperbolic_range_eV": 0.0, "absorption_of_a_small_sphere_in_water_um2_per_um3": {"400 to 700 nm": 12, "700 to 1350 nm": 4.7}, "mean_interband_ε2_from_800_to_2500_nm": 35}, "ground_state": {"method": "r²SCAN", "program": "dft", "energy_above_hull_meV_per_atom": 24, "magnetic_order": "none"}, "notes_on_the_results": {"notes": ["The free electrons' plasma energy is 3.32 eV (4.9 along a, 2.0 along b and 2.3 along c). The plasmon is given for light polarised along a, where the crystal conducts best. That polarisation's ε₁ first rises through zero at 1.30 eV, but with an ε₂ of 18 that is too damped to count as a plasmon. The lowest zero that is sharp, or has little loss, is the plasmon at 16.18 eV.", "Up to 8 eV, the mean ε₂ of the transitions between bands has a local peak of 27 at 1.5 eV. For light polarised along a, the ε₂ of the transitions between bands is already over 1 at 0.3 eV, the lowest energy that is looked at, so no onset is given. A clear window, in which it stays under 1 just above the plasmon, is looked for only where the plasmon lies under 5 eV.", "At 633 nm, depending on the polarisation, it reflects 54% along a, 56% along b and 52% along c, a contrast of 4 points.", "The absorption of a small sphere of it in water has no strong, clear peak between 0.5 and 5 eV, but rises to 44 μm² per μm³ by 5 eV. The sphere's plasmon needs ε₁ near −3.5 and a small ε₂.", "From 2.58 eV to 3.29 eV, ε₁ is negative for one polarisation and positive for another, and that is the widest of several such stretches. But to count as hyperbolic it has to be larger in size than ε₂ in both, and no such range is 0.05 eV wide. Within that stretch it comes nearest at 2.96 eV, where ε is −1.4 + 15i along a, −0.97 + 17i along b and 1.6 + 17i along c."]}, "run_times": {"this_property": ["r²SCAN single point with independent-particle optics (9 atoms, 396 k-points, 99-point k-mesh for the optics, 140 bands, k·p interpolation between the k-points): 1.8 min on 4 vCPUs (AMD EPYC)."]}}